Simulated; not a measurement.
{"formula": "Zr3Al", "space_group": "Pm-3n", "property": "electric field gradients and quadrupole couplings", "method": {"name": "r²SCAN", "program": "dft", "known_error": "In our tests on 74 crystals, none a known magnet or with a U, 83 quadrupole couplings lay typically 10% from the measured ones, but small ones can be far off, and in four salts with nearly degenerate d orbitals Fe's Mössbauer splittings were mostly 1.6 to 3 times too large."}, "notes": ["The gradients are for atoms at rest. Vzz is the tensor's principal value of largest size. A coupling is the size of eQVzz/h, for the isotope's tabulated quadrupole moment Q (Stone, IAEA, INDC(NDS)-0833, 2021).", "The gradients are those of the magnetic state, whose order, uneven filling of the orbitals or slight distortion can give a site a gradient or an asymmetry that the structure's symmetry forbids. Where it makes a site's atoms differ, the largest is given. An NQR line leaves out the hyperfine field of that order, which would split it."], "caution": "The crystal's structure or ground state is in some doubt; see the notes after the results.", "structure": {"cell": {"a": 5.543}, "sites": [["Zr", "6c", 0.25, 0, 0.5], ["Al", "2a", 0, 0, 0]], "relaxed_in": "r²SCAN", "starting_structure": "a calculated one from the Alexandria database"}, "values": {"sites": {"Zr": {"Vzz_1e21_V_per_m2": 13.5, "asymmetry": 0.0, "Vzz_axis": "along ⟨100⟩ (towards a neighbouring Zr)", "isotope": "91Zr", "quadrupole_coupling_size_MHz": 57.6, "highest_NQR_line_MHz": 17.3}, "Al": {"Vzz_1e21_V_per_m2": 0.0}}}, "ground_state": {"method": "r²SCAN", "program": "dft", "energy_above_hull_meV_per_atom": 53, "magnetic_order": "ferromagnetic", "kind_of_order_is_decided_in_this_method": false}, "notes_on_the_results": {"notes": ["Among the atoms of Zr, Vzz lies along 3 different directions.", "The remaining notes are on the crystal's structure and ground state.", "The crystal lies 53 meV per atom above another structure of this formula, one from the Materials Project in space group Pm-3m.", "The magnetic order is undecided, since the lowest states are too close to rank with confidence. DFT often gives a metal weak moments that the real one lacks, so this one's may not be real."]}, "run_times": {"this_property": ["r²SCAN single point with electric field gradients (8 atoms, 2,916 k-points, spin-polarised): 18 s on 16 vCPUs (Intel Xeon).", "r²SCAN single point with electric field gradients (8 atoms, 1,024 k-points, spin-polarised): 63 s on 4 vCPUs (Intel Xeon).", "Together these used 9.0 vCPU-minutes."]}}